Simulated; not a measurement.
{"formula": "BaSrSn2Bi", "space_group": "Imm2", "property": "orbital make-up of the electronic states", "method": {"name": "r²SCAN+rVV10, with Löwdin's projections of the states", "program": "our DFT code", "known_error": "In our tests on 61 crystals, our DFT code and VASP agreed within 0.05 eV on a centre and 1 point on a share nine times in ten, but another choice of orbitals often changes a share by 10 to 60% of itself, and typically moves a centre by 0.1 eV, or by 0.3 for an early metal's d and 0.7 for a metal's p."}, "notes": ["Our DFT code projects the states on free atoms' orbitals, made orthogonal by Löwdin's method, and our own script averages over energy, so counts and shares are approximate.", "A shell's centre is the mean energy of the middle 80% of its filled states, over all its element's atoms, and its marks are the means around their 10% and 90% points. Its count includes its share of the bonds, so a formally empty shell has one too.", "Energies are from the Fermi level, and states are counted down to −17 eV. A shell may have gaps between its marks, so its centre is a mean and needn't be a level. Weight in a distant band can pull a mark far out, and the centre too.", "Densities of states are of both spins, and are converged to about 5%, except beside narrow peaks and in dips. Those at the Fermi level are averaged over about 0.1 eV, so beside a steep edge they take in its tail.", "The rest of the states lies in shells that aren't named, such as most elements' outer s, or in no orbital, as between the atoms. Most metals' empty p shells aren't projected on, so their neighbours' counts and shares take in part of that weight.", "The empty d shells of Ba and Sr are projected on for the shares, and not for the counts.", "The d shells of Ba and Sr are wide enough to take in part of the neighbours' states, so their weight at the Fermi level can be too high.", "These states are calculated without spin–orbit coupling, which would split Ba 5p, Bi 6p and Sn 5p."], "values": {"filled_shells": {"Ba 5p": {"electrons_per_atom": 6.0, "centre_eV": -13.92, "lower_mark_eV": -14.0, "upper_mark_eV": -13.6}, "Sn 5s": {"electrons_per_atom": 1.6, "centre_eV": -7.35, "lower_mark_eV": -9.4, "upper_mark_eV": -3.8}, "Sn 5p": {"electrons_per_atom": 3.2, "centre_eV": -2.31, "lower_mark_eV": null, "upper_mark_eV": -0.7}, "Bi 6s": {"electrons_per_atom": 1.8, "centre_eV": -10.6, "lower_mark_eV": -10.9, "upper_mark_eV": -7.7}, "Bi 6p": {"electrons_per_atom": 4.2, "centre_eV": -1.76, "lower_mark_eV": -3.9, "upper_mark_eV": -0.7}}, "states_at_the_fermi_level_per_eV_per_atom": 0.37, "mean_states_per_eV_per_atom_in_ranges_from_the_fermi_level": {"−1.5 to 0 eV": 0.57, "−0.3 to 0 eV": 0.28, "0 to 0.3 eV": 0.44, "0 to 1.5 eV": 0.43}, "shares_at_the_fermi_level_percent": {"Sn 5p": 34, "Sr 4d": 21, "Ba 5d": 18, "Bi 6p": 16, "Sn 5s": 5, "the rest": 5}, "states_at_the_fermi_level_per_eV_per_atom_of_its_element": {"Ba 5d": 0.33, "Sr 4d": 0.39, "Sn 5s": 0.046, "Sn 5p": 0.31, "Bi 6s": 0.006, "Bi 6p": 0.3}}, "structure": {"cell": {"a": 4.677, "b": 4.966, "c": 15.743}, "sites": [["Ba", "2a", 0, 0, 0], ["Sr", "2b", 0, 0.5, 0.2462], ["Sn", "2a", 0, 0, 0.407], ["Sn", "2b", 0, 0.5, 0.7987], ["Bi", "2a", 0, 0, 0.5914]], "relaxed_in": "r²SCAN+rVV10", "starting_structure": "a calculated one from the Alexandria database"}, "ground_state": {"method": "r²SCAN+rVV10", "program": "our DFT code", "energy_above_hull_meV_per_atom": 95, "magnetic_order": "none"}, "notes_on_the_results": {"notes": ["Part of Sn 5p lies far down, among the s bands, which pull its lower mark down to −6.4 eV, so that isn't given as a value.", "Within 1.5 eV of the Fermi level the density of states, per eV and atom and averaged over about 0.1 eV, is highest (0.86) at −0.80 eV. It stays above half of that from −2.83 to −0.53 eV, which reaches beyond those 1.5 eV. Within 1.5 eV of the Fermi level it is lowest (0.20) at +1.30 eV."]}, "run_times": {"this_property": ["Our DFT code, r²SCAN+rVV10 single point with density of states, 2 runs (5 atoms, 8×8×8 k-mesh, 15×15×15 k-mesh for the density of states): 43 to 82 s each on 16 vCPUs.", "Of these, the runs added for the analysis of the shells (methods run: r²SCAN+rVV10) used 22 vCPU-minutes.", "Of these, the runs added for the analysis of the Fermi level (methods run: r²SCAN+rVV10) used 11 vCPU-minutes.", "A calculation may also rest on runs that weren't added for it."]}}